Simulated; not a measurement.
{"formula": "Ba15SrCa4", "space_group": "P4/mmm", "property": "Bader charges", "method": {"name": "r²SCAN, with Bader's analysis of the density", "program": "our DFT code", "known_error": "In our tests on over 100 crystals, our DFT code's and VASP's mean charges of an element differed by 0.01 e in the median, and by about 0.3 e at most, in perchlorates, where our DFT code's match a calculation with all the electrons."}, "notes": ["Sites are numbered by element in the order of the structure's list, and are given only where an element's atoms differ by 0.05 e or more.", "A Bader charge is not an oxidation state: in a salt it's usually smaller, and in an alloy it also counts how the atoms share the space.", "Our own script averages the atoms' charges, and gives any maximum of the density on a bond between two like atoms of a non-metal or metalloid to those atoms.", "Electrons between the atoms, as in an electride, count as an atom's unless the density has a maximum there."], "caution": "The crystal's structure or ground state is in some doubt; see the notes after the results.", "values": {"mean_charges_e": {"Ba": 0.29, "Sr": -0.53, "Ca": -0.96}, "charges_of_unlike_sites_e": {"Ba1": 0.22, "Ba2": 0.45, "Ba3": 0.02, "Ba4": 0.03, "Ba5": 0.36, "Ba6": 0.42}, "mean_basin_volumes_Å3": {"Ba": 55.7, "Sr": 73.8, "Ca": 75.7}}, "structure": {"cell": {"a": 6.942, "c": 25.153}, "sites": [["Ba", "1a", 0, 0, 0], ["Ba", "2e", 0, 0.5, 0.5], ["Ba", "2g", 0, 0, 0.2057], ["Ba", "2g", 0, 0, 0.4037], ["Ba", "4i", 0, 0.5, 0.1051], ["Ba", "4i", 0, 0.5, 0.3052], ["Sr", "1c", 0.5, 0.5, 0], ["Ca", "2h", 0.5, 0.5, 0.2056], ["Ca", "2h", 0.5, 0.5, 0.4033]], "relaxed_in": "r²SCAN", "starting_structure": "a calculated one from the Alexandria database"}, "ground_state": {"method": "r²SCAN", "program": "our DFT code", "energy_above_hull_meV_per_atom": 21, "magnetic_order": "ferrimagnetic", "kind_of_order_is_decided_in_this_method": false}, "notes_on_the_results": {"notes": ["The remaining notes are on the crystal's structure and ground state.", "The magnetic order is undecided, since the lowest states are too close to rank with confidence. DFT often gives a metal weak moments that the real one lacks, so this one's may not be real."]}, "run_times": {"this_property": ["Our DFT code, r²SCAN single point with Bader charges (20 atoms, 196 k-points, spin-polarised): 21 min on 16 vCPUs (Intel Xeon).", "Our DFT code, r²SCAN single point with Bader charges (20 atoms, 196 k-points, spin-polarised): 27 min on 32 vCPUs (Intel Xeon).", "Together these used 20 vCPU-hours."]}}